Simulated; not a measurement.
{"formula": "VAs", "space_group": "Cmcm", "property": "magnetocrystalline anisotropy and orbital moments", "method": {"name": "r²SCAN with spin–orbit coupling, in the projected form, by second variation, summed by tetrahedra, without the spins' canting", "program": "dft", "known_error": "On 20 ferromagnetic metals in our tests, given their measured structures and orders, it had the measured easy direction for 16 and the anisotropy constant within a factor of two for 10, but another order can reverse its sign. r²SCAN has no unique form for spins that can tilt. On 60 random magnets with small cells, in the DFT code but with smearing, older PAW data and coarser k-meshes, the spin–orbit part in its multicollinear form, which we trust less, differed from the projected form's by a median of 21%, and had the other sign for 6."}, "notes": ["These values belong to the calculated collinear order, which may well not be the real one, and another order would have others.", "The anisotropy is for 0 K, and includes the dipolar energy. We haven't tested the orbital moments against measurements.", "The remaining notes are on the crystal's structure and ground state.", "A non-collinear magnetic order, of which none was calculated, may be lower.", "r²SCAN can give a metal moments that are too large, or that the real one lacks, and can choose the wrong order.", "r²SCAN's large moments on V made several metals' volumes over 5% too large in our tests."], "caution": "The crystal's structure or ground state is in some doubt; see the notes after the results.", "structure": {"cell": {"a": 3.453, "b": 6.127, "c": 6.186}, "sites": [["V", "4a", 0, 0, 0], ["As", "4c", 0, 0.3328, 0.25]], "relaxed_in": "r²SCAN", "starting_structure": "a calculated one from the Materials Project"}, "values": {"anisotropy_constant_MJ_per_m3": 0.18, "anisotropy_energy_meV_per_magnetic_atom": 0.036, "easy_axis": "c", "hard_axis": "b", "direction_is_clear_of_the_k_point_error": true, "orbital_moments_μB": {"spins along c": {"V": -0.024, "As": 0.002}, "spins along a": {"V": -0.018, "As": 0.002}}}, "ground_state": {"method": "r²SCAN", "program": "dft", "energy_above_hull_meV_per_atom": 0, "magnetic_order": "antiferromagnetic"}, "notes_on_the_results": {"notes": ["In the calculated order, spins are parallel out to 3.45 Å, and opposed in all of the V–V pairs at 3.52 Å and in none at 4.64 Å. The real crystal's pattern can be another.", "Spin–orbit coupling is added to the collinear state by second variation. In r²SCAN the spin moments within atomic spheres are V ±1.56, As ±0.05 μB.", "The easiest direction is c. Spins along a cost 0.0360 meV per magnetic atom more, and along b, the hardest, 0.0602. The barrier between the first two is K = 0.176 MJ/m³, to within about 0.008 from the k-points and how they are summed.", "In meV per magnetic atom, the energy along a less that along c is made of +0.0294 from spin–orbit coupling in second variation with smearing, +0.0012 from removing the smearing and +0.0054 from the dipolar fields between the atoms (without a sample's shape). Half the change in each element's spin–orbit energy is V +0.0457, As −0.0151. That splits what two elements cause together equally between them, and would add up to the first part if second order were exact.", "Orbital moments are means over a site's atoms, projected on orthogonalised (Löwdin) atomic orbitals, in second variation, and positive where parallel to the atom's spin.", "The dipolar part is summed over the spin density of the run without spin–orbit coupling. It leaves out each atom's field on itself, taking an atom to be all the points that lie nearest to it. With touching spheres as the atoms, it would be +0.0034 meV per magnetic atom, in place of +0.0054.", "In its projected form, r²SCAN sees the spin density only along the direction that is being tested, so a tilt of the spins away from that direction has no exchange field. Symmetry lets the spins cant when they lie along some of these directions. The projected form leaves out the energy of that canting, which can exceed the whole anisotropy, and reverse its sign.", "The finest k-mesh has 2,592 points. The directions' energies are summed on it by tetrahedra, which have no smearing but converge more slowly with the k-mesh. The density, the spin and orbital moments and the elements' shares have a Gaussian smearing of 0.1 eV. The PAW data and the cutoff, of 429 eV, are the defaults of the DFT code.", "The remaining notes are on the crystal's structure and ground state.", "The crystal's relaxation moved far from the starting structure.", "The crystal's relaxation began in space group Pnma with 8 atoms in the primitive cell, and ended within 0.03 Å of the higher symmetry of space group Cmcm."]}, "run_times": {"this_property": ["r²SCAN single point (8 atoms, 324 k-points, spin-polarised): 14 s on 4 vCPUs (Intel Xeon).", "NumPy and SciPy, dipolar sum over the spin density: 2 s on 4 vCPUs (Intel Xeon).", "r²SCAN single point with force-theorem magnetic anisotropy, continued from the converged state (8 atoms, 324 k-points, 2,592-point k-mesh for the non-self-consistent bands, spin-polarised): 2.6 min on 4 vCPUs (Intel Xeon).", "Together these used 12 vCPU-minutes."]}}